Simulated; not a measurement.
{"formula": "TaMoCo6", "space_group": "P-6m2", "property": "magnetic ground state among collinear orders", "method": {"name": "r²SCAN", "program": "dft", "known_error": "On metals of V to Ni other than oxides and halides in our tests, it told rightly whether a magnet has a net moment or is an antiferromagnet in 82 of 96, made strong magnets' net moments 14% too large on average, and gave moments to 13 of 22 that have no magnetic order. Its competing phases and elements may have used any of our builds. Put on one zero, their energies agreed within 0.13 meV per atom in nine of ten, but about one magnetic run in fifty ended in another state."}, "notes": ["The moments are spins alone, and a site's is that within a sphere whose radius is about 0.4 of its atom's shortest bond.", "A label such as Co1 counts that element's sites, in the structure's order.", "The values with spin–orbit coupling rest on a further run, with no atom moved and the spins started along c. All the others leave it out.", "r²SCAN puts the magnetic metals Cr, Fe and Co too low in energy beside many of their compounds, so one that has been made can seem unstable, most of all where that element is among its competing phases.", "Plain r²SCAN's moments in the antiferromagnetic metals that we tested were about right where the measured ones are large, but 1 to 2 μB too high where those are about 2 μB or less. Plain r²SCAN also gives moments, small or large, to many metals that have no magnetic order."], "caution": "Some of these results are doubtful; see the notes after them.", "values": {"magnetic_order": "antiferromagnetic", "kind_of_order_is_decided_in_this_method": true, "net_moment_μB_per_formula_unit": 0.0, "site_moments_μB": {"Ta": [0.08, -0.08], "Mo": [0.08, -0.08], "Co1": [1.26, -1.26, 1.11, -1.11], "Co2": [1.21, -1.21, 1.15, -1.15]}, "with_spin_orbit": {"sizes_of_spin_moments_μB": {"Co": {"from": 1.1, "to": 1.26}}}, "without_it_on_the_same_k_points": {"sizes_of_spin_moments_μB": {"Co": {"from": 1.11, "to": 1.27}}}, "list_of_orders": [{"order": "the ground state's order (spins opposed in none of the Co1–Co2 pairs at 2.53 Å and 2/3 of the Co1–Co1 pairs at 2.61 Å)", "energy_meV_per_magnetic_atom": -19.9}, {"order": "parallel spins (0.4 μB on Mo and 0.8 μB on Co)", "energy_meV_per_magnetic_atom": 0}, {"order": "spins opposed in half of the Co1–Co2 pairs at 2.53 Å and none of the Co1–Co1 pairs at 2.61 Å (0.7 to 1.1 μB on Co)", "energy_meV_per_magnetic_atom": 22}]}, "structure": {"cell": {"a": 5.104, "c": 4.172}, "sites": [["Ta", "1a", 0, 0, 0], ["Mo", "1d", "1/3", "2/3", 0.5], ["Co", "3j", 0.5037, 0.4963, 0], ["Co", "3k", 0.8259, 0.1741, 0.5]], "relaxed_in": "r²SCAN", "starting_structure": "a calculated one from the Materials Project"}, "ground_state": {"method": "r²SCAN", "program": "dft", "energy_above_hull_meV_per_atom": 73}, "notes_on_the_results": {"notes": ["By their coarse meshes of k-points, the list's energies can be several meV off.", "Learned potentials relaxed some other structures of this formula and put them higher, and DFT didn't calculate them, so one may still be lower.", "Spins are parallel out to 2.53 Å, and opposed in 2/3 of the Co1–Co1 pairs at 2.61 Å and in 2/3 of the Co2–Co2 pairs at 2.67 Å.", "This is the lowest state found from 36 collinear starts. The list's distances and energies, per Co, are from rougher runs with fewer k-points, on one structure close to the final one. With the two compared states relaxed and with the full k-points, this state lies 12.5 meV per Co below parallel spins. The list leaves out further states, from +44 up.", "By our own fit to the orders' energies, the couplings compete. So a non-collinear order, which this search leaves out, may be lower.", "In its magnetic order, a distortion shifts atoms by up to 0.04 Å, which is averaged out in the structure that is given."]}}